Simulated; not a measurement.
{"formula": "Mg2In5Bi4", "space_group": "P2/m", "property": "relaxed structure and formation energy", "method": {"name": "r²SCAN+rVV10", "program": "dft"}, "notes": ["A learned potential took the relaxation's first steps, and DFT finished it. No distortion of lower symmetry was looked for, except any that an order of spins or orbitals brings, so the crystal may be unstable against one.", "The values with spin–orbit coupling rest on a further run, with no atom moved. All the others leave it out.", "The hull is built from a list of measured and predicted phases of these elements, in the same method. Most of those were relaxed by a learned potential and then loosely by DFT, which in a few left the potential's cell as it was.", "Without spin–orbit coupling, which lowers free atoms of Tl, Pb, Bi and Po, the cohesive energy is too high.", "The states at the Fermi level are averaged over about 0.1 eV.", "A label such as In1 counts that element's sites, in the structure's order.", "The formation energy is relative to hcp Mg, fcc In and rhombohedral Bi.", "Our list of phases has no other structure of this formula, so none was compared."], "values": {"formation_energy_eV_per_atom": 0.008, "energy_above_hull_meV_per_atom": 121, "cohesive_energy_eV_per_atom": 2.45, "band_gap_eV": 0.0, "states_at_fermi_level_per_eV_per_atom": 0.39, "unenhanced_sommerfeld_coefficient_mJ_per_K2_per_mol_of_atoms": 0.92, "density_g_per_cm3": 7.86, "volume_Å3_per_atom": 28.03, "magnetic_order": "none", "formation_energy_with_spin_orbit_eV_per_atom": 0.012, "band_gap_with_spin_orbit_eV": 0.0, "states_at_fermi_level_with_spin_orbit_per_eV_per_atom": 0.41, "dimensions_of_bonding": 3, "is_polar": false, "nearest_neighbours_Å": {"Mg–Bi": 3.1, "In–In": 3.22, "Mg–In": 3.24}, "neighbours": {"Mg": "6 Bi (2 at 3.10, 2 at 3.17 and 2 at 3.18 Å), 3 Mg (1 at 3.20 and 2 at 3.37 Å) and 2 In at 3.24 and 3.30 Å", "In1": "6 In (2 at 3.22, 2 at 3.36 and 2 at 3.37 Å) and 4 Bi at 3.41 Å", "In2": "1 Mg at 3.24 Å, 4 In (1 at 3.29, 1 at 3.36 and 2 at 3.37 Å) and 6 Bi (2 at 3.45, 2 at 3.59 and 2 at 3.63 Å)", "In3": "4 In (1 at 3.22, 1 at 3.29 and 2 at 3.37 Å), 1 Mg at 3.30 Å and 6 Bi (2 at 3.40, 2 at 3.49 and 2 at 3.67 Å)", "Bi1": "4 Mg (2 at 3.17 and 2 at 3.18 Å), 2 Bi at 3.37 Å and 6 In (2 at 3.45, 2 at 3.59 and 2 at 3.67 Å)", "Bi2": "2 Mg at 3.10 Å, 2 Bi at 3.37 Å and 8 In at 3.40 to 3.63 Å"}, "lowest_mixture_of_other_formulas": [{"formula": "InBi", "space_group": "F-43m", "share_of_atoms": 0.485, "formation_energy_eV_per_atom": -0.04, "structure_is_from": "the Materials Project"}, {"formula": "Mg3Bi2", "space_group": "P-3m1", "share_of_atoms": 0.303, "formation_energy_eV_per_atom": -0.31, "structure_is_from": "the Materials Project"}, {"formula": "In", "share_of_atoms": 0.212}], "energy_above_that_mixture_meV_per_atom": 121}, "structure": {"cell": {"a": 8.318, "b": 3.372, "c": 11.035, "beta": 95.16}, "sites": [["Mg", "2m", 0.4289, 0, 0.3605], ["In", "1a", 0, 0, 0], ["In", "2m", 0.0393, 0, 0.306], ["In", "2m", 0.3159, 0, 0.8521], ["Bi", "2n", 0.2578, 0.5, 0.5564], ["Bi", "2n", 0.3279, 0.5, 0.1301]], "relaxed_in": "r²SCAN+rVV10", "before_relaxation": {"source": "a calculated one from the Alexandria database", "space_group": "P2/m", "cell": {"a": 8.614, "b": 3.435, "c": 10.896, "beta": 95.27}, "sites": [["Mg", "2m", 0.4329, 0, 0.3603], ["In", "1a", 0, 0, 0], ["In", "2m", 0.0432, 0, 0.3112], ["In", "2m", 0.3214, 0, 0.8528], ["Bi", "2n", 0.2586, 0.5, 0.5559], ["Bi", "2n", 0.3206, 0.5, 0.1295]]}}, "notes_on_the_results": {"notes": ["The InBi in the mixture lies 13 meV per atom below a measured form, which is in space group P4/nmm (COD 9008957).", "No moments survive from a start with parallel spins."], "on_the_method": {"known_error": "On compounds with a large volume per atom in our tests, it missed measured formation enthalpies by 0.06 eV per atom and volumes by 1.7% on average. Its competing phases and elements may have used any of our builds. Put on one zero, their energies agreed within 0.13 meV per atom in nine of ten, but about one magnetic run in fifty ended in another state."}}, "run_times": {"relaxation_and_ground_state": ["The learned potential PET-MAD, first guess at the structure, which DFT may not use (11 atoms): 13 s on 4 vCPUs (AMD EPYC).", "r²SCAN+rVV10 single point (11 atoms, 30 k-points, spin-polarised): 16 s on 4 vCPUs (AMD EPYC).", "r²SCAN+rVV10 single point, 2 runs (11 atoms, 120 k-points, light settings): 8 s and 10 s (spin-polarised) on 16 vCPUs (AMD EPYC).", "r²SCAN+rVV10 relaxation, 2 runs (11 atoms): 21 s (140 k-points, 8 steps) and 25 s (300 k-points, 5 steps) on 16 vCPUs (AMD EPYC).", "r²SCAN+rVV10 single point with band energies (11 atoms, 144 k-points, bands at 219 k-points): 17 s on 16 vCPUs (AMD EPYC).", "r²SCAN+rVV10 single point with density of states (11 atoms, 60 k-points, 480-point k-mesh for the density of states): 14 s on 16 vCPUs (AMD EPYC).", "r²SCAN+rVV10+SOC single point with density of states (11 atoms, 60 k-points, 480-point k-mesh for the density of states): 43 s on 16 vCPUs (AMD EPYC).", "Together these used 39 vCPU-minutes."]}}